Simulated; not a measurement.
{"formula": "CsK2InBr6", "space_group": "R3", "property": "effective masses", "method": {"name": "r²SCAN+rVV10 without spin–orbit coupling or phonons, as the bare bands' conductivity masses, averaged over each edge's carriers at 300 K", "program": "The DFT code and BoltzTraP2 26.3.1", "known_error": "We have no test on bands as narrow as its holes', whose masses depend strongly on the functional, and whose real carriers often hop as small polarons, while in our tests the electrons' masses of 12 semiconductors were 8% off HSE06's."}, "notes": ["A carrier's mass is the harmonic mean over directions.", "The distance to the next band is the least at one k-point, among the states within 0.1 eV of the edge.", "A density-of-states mass gives the effective density of states at 300 K, and can lie under the conductivity mass where a band isn't parabolic.", "Spin–orbit coupling on its heavy atoms can change the masses markedly.", "Coordinates of k are in the reciprocal axes of the conventional cell.", "The remaining notes are on the crystal's structure and ground state.", "The gap of a halide in r²SCAN+rVV10 is typically 25 to 35% too narrow, by our tests."], "structure": {"cell": {"a": 8.061, "c": 20.679}, "sites": [["Cs", "3a", 0, 0, 0], ["K", "3a", 0, 0, 0.199], ["K", "3a", 0, 0, 0.7204], ["In", "3a", 0, 0, 0.5172], ["Br", "9b", 0.0647, 0.3806, 0.1111], ["Br", "9b", 0.079, 0.6878, 0.2637]], "relaxed_in": "r²SCAN+rVV10", "starting_structure": "a calculated one from the Alexandria database"}, "values": {"electron_mass_mₑ": 0.93, "electron_masses_by_direction_mₑ": {"in the ab plane": 0.95, "along c": 0.88}, "electron_density_of_states_mass_mₑ": 0.83, "effective_density_of_conduction_states_at_300_K_per_cm3": 1.9e+19, "conduction_bottom_at": "Γ", "distance_to_the_next_conduction_band_eV": 2.24, "hole_mass_mₑ": 14, "hole_masses_by_direction_mₑ": {"in the ab plane": 15, "along c": 11}, "hole_density_of_states_mass_mₑ": 19, "effective_density_of_valence_states_at_300_K_per_cm3": 2e+21, "valence_top_at": "zone-boundary point k = (0.5, 0, 0.5)", "distance_to_the_next_valence_band_eV": 0.0}, "ground_state": {"method": "r²SCAN+rVV10", "program": "dft", "energy_above_hull_meV_per_atom": 69, "magnetic_order": "none"}, "run_times": {"this_property": ["r²SCAN+rVV10 single point with band energies (10 atoms, 3×3×3 k-mesh, bands at 23 k-points): 24 s on 4 vCPUs (Intel Xeon).", "r²SCAN+rVV10 single point with band energies, 4 runs (10 atoms, 3×3×3 k-mesh): from 9 s (bands at 75 k-points) to 37 s (bands at 320 k-points) on 16 vCPUs, summing to 80 s.", "BoltzTraP2, band interpolation and Boltzmann transport (10 atoms, 9 bands, 247 irreducible k-points): 7 s on 4 vCPUs (AMD EPYC).", "Together these used 23 vCPU-minutes."]}}